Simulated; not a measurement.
{"material": "amorphous Ge₁₅Se₈₅", "family": "selector and phase-change alloys", "design": {"base": "Se", "second": "Ge", "second_percent": 15, "third": null, "third_percent": 0, "fourth": null, "fourth_percent": 0}, "nominal_atomic_percent": {"Ge": 15.0, "Se": 85.0}, "method": "A learned potential (a NEP) cooled 6 melts of about 100 atoms (starting temperature 1200 K) at 0.7 K/ps, under 0.3 GPa, and another, PET-MAD, annealed them. r²SCAN+rVV10 then relaxed each glass's atoms and volume at 0 K. The melts were cooled under a load, which was chosen to bring six trial glasses near their measured densities. So fast a quench leaves more disorder than a real glass has, and the composition may really crystallise or unmix. VASP then calculated the cells in r²SCAN+rVV10 at one k-point, without spin. A cell counts as relaxed if no force is over 0.15 eV/Å. A learned potential proposes how the ions follow a strain or a field, and directions in which it slides are pinned. That can leave one cell's modulus a fifth too high. The moduli are Voigt's averages, an upper bound. Neighbours are counted within 0.4 Å of the sum of their covalent radii but not across four-membered rings, and their means are over the atoms. The mean bond length averages each kind of bond's median. The formation energy is from the elements' crystals and molecules, whose runs had their own cutoff and k-meshes, with no correction. The electrons' responses are plain r²SCAN's. The spectrum is of independent electrons on a finer mesh, with the empty bands raised by HSE06's shift. Tauc's line is fitted where α is 100,000 to 400,000 per cm. The index is at 1550 nm, from that spectrum alone. The index leaves out the defects' absorption, below the Tauc gap or under 0.25 eV in r²SCAN. A nearly gapless cell's index can be a fifth from the others'.", "check_against_measurements": {"summary": "Against measurements on chalcogenide films and glasses, this method's mean error, and its root-mean-square error in a change, were: density 3% low and 4% (32 cases, and 1 with no value); Young's modulus 14% low and 20% (32 cases); index 7% high and 11% (18 cases); dielectric constant κ 4% high and 24% (8 cases, and 2 with no value); Tauc gap 22% low and 29% (27 cases). Over amorphous materials of all sorts, they were 1% high and 2% for 50 bond lengths, and 1% high and 13% for 53 coordination numbers. Between like materials the Tauc gap did no better than predicting no change. There were too few cases to judge dielectric constant κ. No formation energy or thermal conductivity was compared.", "properties": {"density": {"bar": "met", "least_change_taken_as_resolved": "10%"}, "Young's modulus": {"bar": "missed, with an error in a change of 20%, against a bar of 13% and 44% for predicting no change", "least_change_taken_as_resolved": "22%"}, "refractive index": {"bar": "missed, with an error in a change of 11%, against a bar of 3.5% and 22% for predicting no change", "least_change_taken_as_resolved": "13%"}, "mean bond length": {"bar": "missed, with an error in a change of 2.7% among films, against a bar of 2% and 22% for predicting no change", "least_change_taken_as_resolved": "4%"}, "mean coordination number": {"bar": "missed, with an error in a change of 13% (15% among films), against a bar of 10% and 69% for predicting no change", "least_change_taken_as_resolved": "17%"}}, "failed": {"Tauc gap, between like materials": "an error in a change of 29%, against a bar of 9% and 24% for predicting no change"}}, "remarks": ["Tauc's line is fitted to the cells' mean r²SCAN spectrum of independent electrons, raised by that much, where α is 100,000 to 400,000 cm⁻¹."], "density_g_per_cm3": {"mean": 4.236, "standard_error": 0.032, "cells": 6}, "youngs_modulus_gpa": {"mean": 13.962, "standard_error": 0.55, "cells": 6}, "refractive_index": {"mean": 2.572, "standard_error": 0.035, "cells": 4}, "static_dielectric_constant": {"mean": 8.296, "standard_error": 0.439, "cells": 4}, "tauc_gap_ev": {"mean": 1.543, "standard_error": 0.043, "cells": 4}, "mean_coordination": {"mean": 2.303, "standard_error": 0.003, "cells": 6}, "mean_bond_length_angstrom": {"mean": 2.373, "standard_error": 0.001, "cells": 6}, "formation_energy_ev_per_atom": {"mean": -0.045, "standard_error": 0.002, "cells": 6}, "reuss_lower_bound_on_youngs_modulus_gpa": 12.703, "neighbours": {"Ge": {"Se": {"number": 4.0, "median_distance_angstrom": 2.386}}, "Se": {"Ge": {"number": 0.706, "median_distance_angstrom": 2.386}, "Se": {"number": 1.298, "median_distance_angstrom": 2.359}}}, "spectrum": {"note": "Near and below the gap it includes the defect states that so fast a quench leaves.", "photon_energy_ev": [0.5, 1.0, 1.5, 2.0, 2.5, 3.0, 3.5, 4.0, 4.5], "epsilon_2": [0.0, 0.0, 0.078, 0.971, 3.421, 5.476, 6.749, 7.012, 6.358]}, "notes_on_the_results": {"remarks": ["HSE06's highest filled and lowest empty levels at Γ, which may be a defect's, lie 1.98, 1.83, 1.72, 1.36 eV apart in the cells. It puts the six levels on each side of the gap 0.62 eV further apart, on average, than r²SCAN does.", "The cells' own indices are 2.479, 2.613, 2.554, 2.638, and those cells' mean density is 4.251 g/cm³."]}, "run_times": ["melt and quench on a learned NEP in LAMMPS, and an anneal on PET-MAD-S 1.6, 6 runs (100 atoms): 834 to 2,710 s each on 4 vCPUs (AMD EPYC, Intel Xeon).", "r²SCAN+rVV10 relaxation in VASP, 6 runs (100 atoms): 252 to 1,054 s each on 16 vCPUs (AMD EPYC, Intel Xeon).", "r²SCAN response to a field in VASP, 4 runs (100 atoms): 1,170 to 2,705 s each on 16 vCPUs (AMD EPYC, Intel Xeon).", "r²SCAN+rVV10 force constants in VASP, 4 runs (100 atoms): 428 to 719 s each on 16 vCPUs (AMD EPYC, Intel Xeon).", "r²SCAN+rVV10 elastic constants in VASP, 6 runs (100 atoms): 674 to 1,394 s each on 16 vCPUs (AMD EPYC, Intel Xeon).", "HSE06 levels in VASP, 4 runs (100 atoms): 200 to 323 s each on 16 vCPUs (AMD EPYC).", "r²SCAN optical spectrum in VASP, 4 runs (100 atoms): 406 to 716 s each on 16 vCPUs (AMD EPYC, Intel Xeon)."]}